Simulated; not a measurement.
{"formula": "Ca4AgIn", "space_group": "P2_1/m", "property": "orbital make-up of the electronic states", "method": {"name": "r²SCAN, with Löwdin's projections of the states", "program": "our DFT code", "known_error": "In our tests on 61 crystals, our DFT code and VASP agreed within 0.05 eV on a centre and 1 point on a share nine times in ten, but another choice of orbitals often changes a share by 10 to 60% of itself, and typically moves a centre by 0.1 eV, or by 0.3 for an early metal's d and 0.7 for a metal's p."}, "notes": ["Our DFT code projects the states on free atoms' orbitals, made orthogonal by Löwdin's method, and our own script averages over energy, so counts and shares are approximate.", "A shell's centre is the mean energy of the middle 80% of its filled states, over all its element's atoms, and its marks are the means around their 10% and 90% points. Its count includes its share of the bonds, so a formally empty shell has one too.", "Energies are from the Fermi level, and states are counted down to −12 eV, or −17 for In 5s and In 5p. A shell may have gaps between its marks, so its centre is a mean and needn't be a level. Weight in a distant band can pull a mark far out, and the centre too.", "Densities of states are of both spins, and are converged to about 5%, except beside narrow peaks and in dips. Those at the Fermi level are averaged over about 0.1 eV, so beside a steep edge they take in its tail.", "The rest of the states lies in shells that aren't named, such as most elements' outer s, or in no orbital, as between the atoms. Most metals' empty p shells aren't projected on, so their neighbours' counts and shares take in part of that weight.", "The empty d shell of Ca is projected on for the shares, and not for the counts.", "The d shell of Ca is wide enough to take in part of the neighbours' states, so its weight at the Fermi level can be too high.", "These states are calculated without spin–orbit coupling, which would split In 5p."], "values": {"filled_shells": {"Ag 4d": {"electrons_per_atom": 9.9, "centre_eV": -5.06, "lower_mark_eV": -5.2, "upper_mark_eV": -4.9}, "In 5s": {"electrons_per_atom": 1.7, "centre_eV": -5.11, "lower_mark_eV": -5.9, "upper_mark_eV": -2.5}, "In 5p": {"electrons_per_atom": 3.7, "centre_eV": -1.07, "lower_mark_eV": -2.3, "upper_mark_eV": -0.2}}, "states_at_the_fermi_level_per_eV_per_atom": 0.67, "mean_states_per_eV_per_atom_in_ranges_from_the_fermi_level": {"−1.5 to 0 eV": 0.62, "−0.3 to 0 eV": 0.82, "0 to 0.3 eV": 0.66, "0 to 1.5 eV": 0.79}, "shares_at_the_fermi_level_percent": {"Ca 3d": 52, "In 5p": 22, "Ag 4d": 1, "In 5s": 1, "the rest": 24}, "states_at_the_fermi_level_per_eV_per_atom_of_its_element": {"Ca 3d": 0.53, "Ag 4d": 0.021, "In 5s": 0.021, "In 5p": 0.9}}, "structure": {"cell": {"a": 5.769, "b": 7.403, "c": 8.99, "beta": 100.32}, "sites": [["Ca", "2e", 0.1526, 0.25, 0.0667], ["Ca", "2e", 0.7817, 0.25, 0.6245], ["Ca", "4f", 0.3148, 0.5131, 0.7344], ["Ag", "2e", 0.6329, 0.25, 0.9548], ["In", "2e", 0.2293, 0.25, 0.4238]], "relaxed_in": "r²SCAN", "starting_structure": "a calculated one from the Alexandria database"}, "ground_state": {"method": "r²SCAN", "program": "our DFT code", "energy_above_hull_meV_per_atom": 70, "magnetic_order": "none"}, "notes_on_the_results": {"notes": ["Within 1.5 eV of the Fermi level the density of states, per eV and atom and averaged over about 0.1 eV, is highest (1.16) at +1.35 eV. Within 1.5 eV of the Fermi level it is lowest (0.42) at the lower end of that range."]}, "run_times": {"this_property": ["Our DFT code, r²SCAN single point with density of states, 2 runs (12 atoms, 120 k-points, 864-point k-mesh for the density of states): 53 to 60 s each on 16 vCPUs (AMD EPYC).", "Of these, the runs added for the analysis of the shells (methods run: r²SCAN) used 14 vCPU-minutes.", "Of these, the runs added for the analysis of the Fermi level (methods run: r²SCAN) used 16 vCPU-minutes.", "A calculation may also rest on runs that weren't added for it."]}}